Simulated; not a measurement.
{"property": "core-level binding energies and their shifts (XPS)", "surface": "amorphous SiO₂ with 4.1 OH per nm²", "species": "What this step leaves on the surface.", "step": "Later ligand exchange, on amorphous SiO₂ with 4.1 OH per nm²: first InMe₃ binds at O–H and loses Me as CH₄; then the grafted group loses Me as CH₄ to another O–H; and in this step the grafted group loses Me as CH₄ to another O–H", "equation": "O–H* + (O)₂InMe* → (O)₃In* + CH₄", "notation": "A star marks what is bound to the surface. The atoms before a grafted atom count the surface's hydrogens that its ligands have taken, and it may be bonded to more. Me is methyl.", "molecules": ["InMe₃, trimethylindium (TMIn)", "CH₄, methane"], "series": ["Core levels after a step on several surfaces: first InMe₃ binds at X–H and loses Me as CH₄; then the grafted group loses Me as CH₄ to another X–H; and in this step the grafted group loses Me as CH₄ to another X–H, changing the surface", "Core levels after a step on amorphous SiO₂ with 4.1 OH per nm²: first MMe₃ binds at O–H and loses Me as CH₄; then the grafted group loses Me as CH₄ to another O–H; and in this step the grafted group loses Me as CH₄ to another O–H, changing the central atom M", "Core levels after a step on amorphous SiO₂ with 4.1 OH per nm²: InMe₃ loses one Me after another, the first as it arrives from the gas, changing the number of ligands already lost"], "slab": "The slab was cut from a glass that the learned potential PET-MAD-S 1.6 quenched from the melt, and that r²SCAN+rVV10 relaxed to zero stress. Its lower part is held, and the cut bonds there are capped with H or OH. That potential chose which silanols to condense, and annealed the top, and r²SCAN+rVV10 then chose among several forms. Here its cell has 60 O, 29 Si, 9 H and In in all, on 1.45 nm², which makes 0.69 of the added species per nm². This is one patch of 1.5 nm² of one glass, whose sites differ from each other and from other patches'. It has strained small rings, and hollows about 5 Å deep. The clean face is metastable, as a rearranged form of a slab of 101 atoms lies about 1.6 eV lower in r²SCAN+rVV10.", "definition": "A binding energy is the energy that takes one electron out of that atom's core shell, with the other electrons relaxed and the nuclei held, as in the main line of an X-ray photoelectron spectrum (XPS). It counts from the clean face's vacuum level, with the substrate's own lines held where they are on the clean face, as spectra are aligned in practice. A measured spectrum counts from the sample's Fermi level, and so lies several eV lower, so it's the distances between the lines here, the substrate's included, that compare with one. A shift is this line less the other, so that a positive one is a higher binding energy. Its initial-state part is the change in the depth of the shell's Kohn–Sham level without a hole, and its final-state part is the rest, which is negative where the hole is better screened. Satellites, multiplets and vibrations are left out.", "method": "Plane-wave PAW DFT in VASP 6.6.1, in r²SCAN, HSE06 and PBEsol, all on that one structure, with a cutoff of 450 eV, real-space projectors, Gaussian smearing of 0.05 eV, the Γ point, and the Coulomb kernel cut off across the vacuum. The PAW files are O, Si_GW, H and In_d. Each energy is the difference of two self-consistent total energies, with and without the hole (ΔSCF). The hole is spherical and has no spin, and the rest of the core is frozen. The runs have no spin. The electron leaves the slab. Our own classical correction turns the thin slab, with a hole in every cell, into a thick solid with one hole. It treats the hole as a charge in a layered dielectric (after Komsa and Pasquarello, Phys. Rev. Lett. 110, 095505, 2013), whose permittivity is the slab's own answer to a field in r²SCAN. With a hole the bands' fillings are held, with few or no empty bands, so VASP's warnings of too few bands and of their order are expected. The energy is minimised until a step gains under 3 meV, or for at most 16 steps (twice, if those still gain over 30), in PBEsol from the ground state's orbitals, and then in each other functional from the last one's. That aims at the state which grows out of the ground state, though where the hole pulls an empty level down, electrons can drift into it. Charges are Bader's, from critic2, and count the hole's own. They're only a rough guide to a shift, since a hole makes its atom's basin swell, and the border between two atoms of one element moves easily. So a species' gain of Bader electrons overstates what the hole draws from the slab, most of all where its atom is bonded to the surface. A bond here is a distance within about 0.4 Å of the sum of two covalent radii.", "scale": "The calculation gives only differences, so each functional is made to match one measured line of each element, which no shift depends on: In 3d5/2 at 443.9 eV from the Fermi level in indium (as given by the X-Ray Data Booklet), with HSE06 made to match r²SCAN on InMe3 gas instead; O 1s at 539.9 eV in H2O gas (as given by Ozaki et al., 2016); Si 2p3/2 at 107.1 eV in SiH4 gas (our estimate from the 107.3 eV that Ozaki et al., 2016 give for Si 2p, which we take for the doublet's centre). ", "known_errors": "Our lab check was on OH, water and small molecules on oxides, half of them on TiO₂. r²SCAN missed 14 measured shifts between two lines of one element in one sample by 0.30 eV on average, or 11% of their mean size (HSE06 by 0.31 eV and PBEsol by 0.29 eV), and by 1.1 at most, and had the right sign in 14 of the 14 of 0.2 eV or more. It missed 4 distances between lines of unlike elements by 0.34 eV on average, or 0.16% (HSE06 by 0.26 eV and PBEsol by 0.53 eV), and by 0.5 at most. That met our own marks. It had no case like this one, with such a species on this sort of substrate, so these values' errors may be larger. The scale of In is set in a metallic crystal, and carries over to other materials less well. On such scales r²SCAN's binding energies of gases were off from measurements by -0.1 to +0.1 eV for Sn, -1.2 to -0.3 eV for Ti, -1.1 to -0.3 eV for Cr, +0.3 to +0.4 eV for Fe and +0.2 to +0.9 eV for Co (at most 0.3%), and no other element was tested. A distance between such a line and another element's has that error too, and shifts between like compounds should be surer. On the molecules by which we chose the PAW files, r²SCAN's shifts differed on average from those of all-electron PySCF, whose whole core relaxes, by 0.04 eV for In (2%; 3 molecules; 0.08 eV in the final-state part alone), 0.03 eV for O (2%; 8 molecules; 0.05 eV in the final-state part alone) and 0.18 eV for Si (7%; 6 molecules; 0.11 eV in the final-state part alone). In tests on a few insulators and semiconductors, a line moved by 0.03 eV on average and 0.16 at most with the holes twice as far apart, at the same coverage (21 holes, in PBEsol); by 0.03 eV on average and 0.10 at most with a thicker slab (9 holes, in PBEsol); by 0.01 eV on average and 0.08 at most with a finer k-mesh (15 holes, in PBEsol); by 0.03 eV on average and 0.13 at most with a cutoff of 600 eV and exact projectors (9 holes, in r²SCAN). Between our thin slabs of one compound, the distance of the substrate's own lines from each other varies by up to about 0.4 eV (0.7 in SrTiO₃). No shift of a surface species from a free molecule was checked against measurements, and such a one also has the error of the face's vacuum level. The lines are for this coverage, and include the field of the species in the other cells. In three PBEsol tests outside metals, a quarter of the coverage moved a line by 0.14 to 0.37 eV, or 14 to 27% of the species' change to the vacuum level. A line also depends on its structure: bonds 0.02 Å shorter moved one molecule's Hf 4f by 0.22 eV.", "substrate": {"about": "Its own lines are of a hole on one atom near the clean slab's middle, which is only 5 Å under its outermost atoms, moved by their initial-state shifts to the mean of that element's atoms there.", "binding_energy_eV": {"Si 2p3/2": {"r²SCAN": 108.86, "HSE06": 108.91, "PBEsol": 108.59}, "O 1s": {"r²SCAN": 538.2, "HSE06": 538.17, "PBEsol": 538.16}}, "standard_deviation_of_those_atoms'_levels_in_r²SCAN_eV": {"Si": 0.18, "O": 0.16}, "electronic_permittivity_in_the_slab's_middle_in_r²SCAN": 2.3, "change_of_the_vacuum_level_from_the_clean_face's_in_r²SCAN_eV": 0.15}, "lines": [{"line": "In 3d5/2", "atom": "In1", "which_is": "In, bonded to 3 O of the surface", "atoms_like_it_with_itself": 1, "bond_lengths_ang": {"surface O": [1.99, 2.01, 2.01]}, "height_over_the_clean_face's_outermost_heavy_atom_ang": -0.8, "binding_energy_eV": {"r²SCAN": 452.29, "HSE06": 452.41, "PBEsol": 452.13}, "shifts": [{"from": "free InMe3's In bonded to 3 C", "eV": {"r²SCAN": 1.8, "HSE06": 1.92, "PBEsol": 1.63}, "initial-state_part_in_r²SCAN_eV": 2.21, "final-state_part_in_r²SCAN_eV": -0.41}], "in_r²SCAN": {"bader_charge_without_and_with_the_hole_e": [1.9, 2.35], "species'_gain_of_bader_electrons_with_the_hole": 0.55, "correction_for_the_hole's_images_already_included_eV": 2.22}}, {"line": "O 1s", "atom": "O2", "which_is": "surface O bonded to Si, and to In of the species", "atoms_like_it_with_itself": 1, "bond_lengths_ang": {"Si": [1.6], "species In": [2.01]}, "height_over_the_clean_face's_outermost_heavy_atom_ang": -1.6, "binding_energy_eV": {"r²SCAN": 536.72, "HSE06": 536.7, "PBEsol": 536.79}, "shifts": [{"from": "the substrate's own line", "eV": {"r²SCAN": -1.48, "HSE06": -1.47, "PBEsol": -1.38}, "initial-state_part_in_r²SCAN_eV": -0.95, "final-state_part_in_r²SCAN_eV": -0.53}], "in_r²SCAN": {"bader_charge_without_and_with_the_hole_e": [-1.47, -0.84], "correction_for_the_hole's_images_already_included_eV": 2.19}}, {"line": "O 1s", "atom": "O3", "which_is": "surface O bonded to Si, and to In of the species", "atoms_like_it_with_itself": 2, "bond_lengths_ang": {"Si": [1.62], "species In": [1.99]}, "height_over_the_clean_face's_outermost_heavy_atom_ang": -0.5, "binding_energy_eV": {"r²SCAN": 537.26, "HSE06": 537.27, "PBEsol": 537.32}, "shifts": [{"from": "the substrate's own line", "eV": {"r²SCAN": -0.94, "HSE06": -0.89, "PBEsol": -0.84}, "initial-state_part_in_r²SCAN_eV": -0.38, "final-state_part_in_r²SCAN_eV": -0.56}], "in_r²SCAN": {"bader_charge_without_and_with_the_hole_e": [-1.4, -0.81], "correction_for_the_hole's_images_already_included_eV": 2.24}}], "agreement_of_the_functionals": {"shifts_whose_sign_they_agree_on": 3, "shifts_whose_sign_they_disagree_on": 0, "their_mean_span": "0.17 eV, or 12% of the shifts' mean size"}, "clean_face's_top_atoms'_binding_energies_in_r²SCAN_eV": ["O bonded to H and Si, 0.0 Å deep: 537.80", "O bonded to H and Si, 0.4 Å deep: 538.92", "O bonded to 2 Si, 2.8 Å deep: 538.15"], "structure": {"about": "In Å, with z along the outward normal. The atoms with lines are numbered, and the rest of the species and the slab's nearest atoms follow.", "cell_ang": [[12.048, 0.0, 0.0], [-0.184, 12.041, 0.0], [0.0, 0.0, 21.0]], "atoms": ["In1 0.00 0.00 0.00", "O2 -1.68 0.74 -0.82", "O3 0.91 1.73 0.33", "Si -2.32 2.20 -0.87", "Si 0.42 3.03 -0.50", "O 0.13 -1.97 0.38", "O -0.23 -1.45 -2.03", "H -3.74 0.44 0.66", "O -3.54 2.22 0.21", "O -1.18 3.30 -0.44", "O 0.77 2.77 -2.11", "O 1.23 4.36 0.02", "O -2.90 2.57 -2.35", "Si -0.69 -2.56 -0.89", "O -3.92 -0.57 -1.95", "O -3.71 -0.52 0.75", "Si -3.63 -1.42 -0.57", "O -1.93 -0.16 -3.68", "O -2.27 -2.33 -0.66", "Si -0.52 -0.95 -3.54", "Si 2.28 2.76 -2.69", "H -4.18 2.93 0.21", "Si -3.36 -0.91 -3.42"]}, "run_times": ["the ground state of a slab in VASP, in PBEsol and then r²SCAN and then HSE06, with its answer to a field (99 atoms): 565 s on 16 vCPUs (Intel Xeon).", "a core hole of a slab in VASP, in PBEsol and then r²SCAN and then HSE06, 3 runs (99 atoms): 479 to 579 s each on 16 vCPUs (AMD EPYC, Intel Xeon)."]}